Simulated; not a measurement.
{"formula": "CrNi7As2Te2", "space_group": "I4/mmm", "property": "relaxed structure and formation energy", "method": {"name": "r²SCAN", "program": "dft", "known_error": "On magnetic metals in our tests, it missed measured formation enthalpies by 0.08 eV per atom and volumes by 2% on average. Its competing phases and elements may have used any of our builds. Put on one zero, their energies agreed within 0.13 meV per atom in nine of ten, but about one magnetic run in fifty ended in another state."}, "notes": ["A learned potential took the relaxation's first steps, and DFT finished it. No distortion of lower symmetry was looked for, except any that an order of spins or orbitals brings, so the crystal may be unstable against one.", "The values with spin–orbit coupling rest on a further run, with no atom moved and the spins started along c. All the others leave it out.", "The hull is built from a list of measured and predicted phases of these elements, in the same method. Most of those were relaxed by a learned potential and then loosely by DFT, which in a few left the potential's cell as it was.", "In our tests the cohesive energies of 22 transition metals missed by 0.4 eV per atom on average, and a compound carries its elements' errors in proportion.", "The states at the Fermi level are averaged over about 0.1 eV.", "A label such as Ni1 counts that element's sites, in the structure's order.", "Our list of phases has no other structure of this formula, so none was compared.", "r²SCAN can give a metal moments that are too large, or that the real one lacks, and can choose the wrong order."], "structure": {"cell": {"a": 3.648, "c": 27.523}, "sites": [["Cr", "2a", 0, 0, 0], ["Ni", "2b", 0, 0, 0.5], ["Ni", "4e", 0, 0, 0.3009], ["Ni", "8g", 0, 0.5, 0.0626], ["As", "4e", 0, 0, 0.3856], ["Te", "4e", 0, 0, 0.2074]], "relaxed_in": "r²SCAN", "before_relaxation": {"source": "a calculated one from the Alexandria database", "space_group": "I4/mmm", "cell": {"a": 3.667, "c": 27.876}, "sites": [["Cr", "2a", 0, 0, 0], ["Ni", "2b", 0, 0, 0.5], ["Ni", "4e", 0, 0, 0.3014], ["Ni", "8g", 0, 0.5, 0.0624], ["As", "4e", 0, 0, 0.3852], ["Te", "4e", 0, 0, 0.2084]]}}, "values": {"formation_energy_eV_per_atom": -0.115, "energy_above_hull_meV_per_atom": 125, "cohesive_energy_eV_per_atom": 3.98, "band_gap_eV": 0.0, "states_at_fermi_level_per_eV_per_atom": 0.92, "unenhanced_sommerfeld_coefficient_mJ_per_K2_per_mol_of_atoms": 2.16, "density_g_per_cm3": 7.87, "volume_Å3_per_atom": 15.26, "magnetic_order": "ferromagnetic", "kind_of_order_is_decided_in_this_method": true, "net_moment_μB_per_formula_unit": 2.9, "formation_energy_with_spin_orbit_eV_per_atom": -0.113, "band_gap_with_spin_orbit_eV": 0.0, "states_at_fermi_level_with_spin_orbit_per_eV_per_atom": 0.9, "dimensions_of_bonding": 3, "is_polar": false, "nearest_neighbours_Å": {"Ni–As": 2.31, "Cr–Ni": 2.51, "Ni–Ni": 2.51, "Ni–Te": 2.57}, "neighbours": {"Cr": "12 Ni (8 at 2.51 and 4 at 2.58 Å) [cuboctahedron]", "Ni1": "8 Ni at 2.51 Å and 4 Cr at 2.58 Å [cuboctahedron]", "Ni2": "1 As at 2.33 Å and 5 Te (1 at 2.57 and 4 at 2.59 Å) [NiAsTe₅ octahedron, angles 85 to 95°]", "Ni3": "2 As at 2.31 Å, 2 Cr at 2.51 Å and 6 Ni (2 at 2.51 and 4 at 2.58 Å)", "As": "5 Ni (4 at 2.31 and 1 at 2.33 Å)", "Te": "5 Ni (1 at 2.57 and 4 at 2.59 Å) [TeNi₅ square pyramid]"}, "shortest_distances_of_other_pairs_Å": {"Cr–Cr": 3.65}, "lowest_mixture_of_other_formulas": [{"formula": "Ni12As5", "space_group": "I4/m", "share_of_atoms": 0.496, "formation_energy_eV_per_atom": -0.224, "structure_is_by_analogy": true}, {"formula": "Cr2Te3", "space_group": "P-31c", "share_of_atoms": 0.208, "formation_energy_eV_per_atom": -0.459, "structure_is_from": "the Materials Project"}, {"formula": "Ni5AsTe2", "space_group": "I4/mmm", "share_of_atoms": 0.167, "formation_energy_eV_per_atom": -0.198, "structure_is_from": "Alexandria"}, {"formula": "Ni", "share_of_atoms": 0.129}], "energy_above_that_mixture_meV_per_atom": 125}, "notes_on_the_results": {"notes": ["Through its 1 As and 5 Te, Ni2 shares edges with 8 Ni, and corners with 8 Ni (Ni–As/Te–Ni 128 to 170°). Through its 2 As, Ni3 shares corners with 8 Ni (Ni–As–Ni 68 to 128°). That count leaves out Cr.", "The formation energy is relative to antiferromagnetic bcc Cr, ferromagnetic fcc Ni, black As (not its usual form) and trigonal Te."]}, "run_times": {"relaxation_and_ground_state": ["The learned potential PET-OMat, first guess at the structure, which DFT may not use (12 atoms): 10 s on 4 vCPUs (AMD EPYC).", "r²SCAN single point, 3 runs (12 atoms): from 10 s (200 k-points, light settings) to 53 s (200 k-points, spin-polarised, light settings) on 4 vCPUs (Intel Xeon), summing to 80 s.", "r²SCAN single point, 7 runs (spin-polarised): from 12 s (12 atoms, 484 k-points) to 3.5 min (48 atoms, 144 k-points, light settings) on 16 vCPUs, summing to 6.6 min.", "r²SCAN relaxation (12 atoms, 200 k-points, spin-polarised, 5 steps): 24 s on 16 vCPUs (Intel Xeon).", "r²SCAN single point with band energies (12 atoms, 484 k-points, bands at 151 k-points, spin-polarised): 49 s on 16 vCPUs (Intel Xeon).", "r²SCAN single point with density of states (12 atoms, 144 k-points, 1,152-point k-mesh for the density of states, spin-polarised): 30 s on 16 vCPUs (Intel Xeon).", "r²SCAN+SOC single point with density of states (12 atoms, 144 k-points, 1,152-point k-mesh for the density of states): 39 s on 16 vCPUs (AMD EPYC).", "Together these used 2.5 vCPU-hours."]}}